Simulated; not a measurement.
{"formula": "NiC4N6", "space_group": "P4_2/mnm", "property": "orbital make-up of the electronic states", "method": {"name": "r²SCAN, with Löwdin's projections of the states", "program": "our DFT code", "known_error": "In our tests on 61 crystals, our DFT code and VASP agreed within 0.05 eV on a centre and 1 point on a share nine times in ten, but another choice of orbitals often changes a share by 10 to 60% of itself, and typically moves a centre by 0.1 eV, or by 0.3 for an early metal's d and 0.7 for a metal's p."}, "notes": ["Our DFT code projects the states on free atoms' orbitals, made orthogonal by Löwdin's method, and our own script averages over energy, so counts and shares are approximate.", "A shell's centre is the mean energy of the middle 80% of its filled states, over all its element's atoms, and its marks are the means around their 10% and 90% points. Its count includes its share of the bonds, so a formally empty shell has one too.", "Energies are from the valence-band top, and states are counted down to −12 eV. A shell may have gaps between its marks, so its centre is a mean and needn't be a level. Weight in a distant band can pull a mark far out, and the centre too.", "The shares of the highest filled and the lowest empty state are means over any states that are degenerate with them. Those within 0.3 eV can differ, since a flatter band nearby can outweigh that state.", "The rest of the states lies in shells that aren't named, such as most elements' outer s, or in no orbital, as between the atoms. Most metals' empty p shells aren't projected on, so their neighbours' counts and shares take in part of that weight.", "The remaining notes are on the crystal's structure and ground state.", "r²SCAN can choose the wrong magnetic order, or give one to a crystal that really has none."], "caution": "Some of these results are doubtful; see the notes after them.", "structure": {"cell": {"a": 6.659, "c": 7.284}, "sites": [["Ni", "2a", 0, 0, 0], ["C", "8j", 0.2986, 0.2986, 0.1547], ["N", "4f", 0.229, 0.229, 0], ["N", "8j", 0.3523, 0.3523, 0.2982]], "relaxed_in": "r²SCAN", "starting_structure": "a calculated one from the Materials Cloud three-dimensional crystals database, as copied in the data set Massive Atomic Diversity"}, "values": {"filled_shells": {"Ni 3d": {"electrons_per_atom": 8.2, "centre_eV": -1.85, "lower_mark_eV": -5.2, "upper_mark_eV": -0.6}, "C 2p": {"electrons_per_atom": 2.1, "centre_eV": -4.95, "lower_mark_eV": -10.3, "upper_mark_eV": -2.4}, "N 2p": {"electrons_per_atom": 3.8, "centre_eV": -4.25, "lower_mark_eV": -9.1, "upper_mark_eV": -0.7}}, "shares_within_0.3_eV_of_the_valence_band_top_percent": {"N 2p": 54, "Ni 3d": 44, "C 2p": 2, "the rest": 1}, "shares_within_0.3_eV_of_the_conduction_band_bottom_percent": {"Ni 3d": 74, "N 2p": 15, "C 2p": 5, "the rest": 6}, "shares_of_the_highest_filled_state_percent": {"Ni 3d": 54, "N 2p": 44, "C 2p": 1, "the rest": 1}, "shares_of_the_lowest_empty_state_percent": {"Ni 3d": 70, "N 2p": 15, "C 2p": 8, "the rest": 6}, "other_spins_edge_below_the_valence_band_top_eV": 0.46, "other_spins_edge_above_the_conduction_band_bottom_eV": 2.3, "top_and_bottom_have_opposite_spins": false}, "ground_state": {"method": "r²SCAN", "program": "our DFT code", "energy_above_hull_meV_per_atom": 323, "magnetic_order": "ferromagnetic"}, "notes_on_the_results": {"notes": ["What a shell has below the lowest energy that is counted, as in the 2s bands of N, O and F, is left out, so its count can be short. That limit may run through a band here, so the marks and centres of C 2p may depend on it.", "The remaining notes are on the crystal's structure and ground state.", "Without a U, the gap in r²SCAN of a compound with moments on an open d shell can be several times too narrow."]}, "run_times": {"this_property": ["Our DFT code, r²SCAN single point with density of states (22 atoms, 4×4×4 k-mesh, 648-point k-mesh for the density of states, spin-polarised): 40 s on 16 vCPUs (AMD EPYC)."]}}